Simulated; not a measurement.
{"formula": "W2MoSe4S2", "space_group": "P3m1", "property": "phonon spectrum", "method": {"name": "harmonic phonons by finite displacements in r²SCAN+rVV10", "program": "Our DFT code for the forces and phonopy 4.13 for the interpolation, with our own scripts for the force constants and sums", "known_error": "In our tests of r²SCAN, 11 of 136 crystals with a measured structure had an imaginary mode, and in 7 crystals whose lowest mode was at 20i to 73i cm⁻¹, VASP's lay within 9 cm⁻¹ of it."}, "notes": ["The force constants are from frozen waves at 4 distinct wavevectors, on a superlattice that is at least 6 Å across.", "The LO–TO splitting is from Born charges and ε∞ found by perturbation theory in our DFT code with r²SCAN.", "The optical frequencies at Γ are without the shift of the longitudinal modes.", "The zone's boundary is listed only where a wave doubles the cell.", "The dispersion's lines are in the reciprocal axes of the conventional cell, and run from Γ up to the wave that doubles the primitive cell. A point with * is interpolated, which is least sure for the lowest branches, and can make a real mode imaginary. At ζ = 0 the longitudinal modes have their shift for that direction. On a superlattice under 10 Å across, a low mode with * can be off by half or more, as one was in our test of HfVGe.", "A negative frequency is an imaginary one.", "The values leave out spin–orbit coupling.", "The remaining notes are on the crystal's structure and ground state.", "With spin–orbit coupling a gap in r²SCAN+rVV10 is usually too narrow, so it needn't be nearer the real one than the gap without."], "caution": "Some of these results are doubtful; see the notes after them.", "values": {"has_imaginary_modes": true, "most_imaginary_frequency_cm-1": -9, "most_imaginary_at": "A", "highest_frequency_cm-1": 426, "optical_frequencies_at_gamma_cm-1": [5, 5, 20, 20, 33, 34, 170, 170, 177, 177, 246, 251, 251, 254, 287, 287, 291, 291, 313, 342, 342, 359, 419, 425], "highest_longitudinal_frequency_at_gamma_cm-1": 426, "frequencies_at_zone_boundary_cm-1": {"A": [-9, -9, 13, 13, 17, 19, 19, 22, 39, 170, 170, 177, 177, 246, 251, 251, 254, 287, 287, 291, 291, 313, 342, 342, 359, 419, 426], "M": [103, 113, 125, 129, 131, 137, 143, 162, 168, 188, 197, 210, 219, 229, 238, 246, 265, 270, 289, 303, 305, 309, 326, 332, 355, 358, 401], "L": [103, 113, 125, 130, 131, 137, 143, 162, 168, 188, 197, 210, 219, 229, 238, 246, 265, 270, 289, 303, 305, 309, 326, 332, 355, 358, 401]}, "dispersion_cm-1": {"(ζ, 0, 0)": {"ζ = 0": [0, 0, 0, 5, 5, 20, 20, 33, 34, 170, 170, 177, 177, 246, 251, 251, 254, 287, 287, 291, 293, 313, 342, 342, 359, 419, 425], "ζ = 1/4*": [72, 79, 80, 84, 86, 88, 104, 124, 124, 180, 187, 199, 207, 227, 230, 249, 272, 288, 290, 298, 305, 316, 333, 335, 348, 390, 410], "ζ = 1/2": [103, 113, 125, 129, 131, 137, 143, 162, 168, 188, 197, 210, 219, 229, 238, 246, 265, 270, 289, 303, 305, 309, 326, 332, 355, 358, 401]}, "(ζ, ζ, 0)": {"ζ = 0": [0, 0, 0, 5, 5, 20, 20, 33, 34, 170, 170, 177, 177, 246, 251, 251, 254, 287, 287, 291, 293, 313, 342, 342, 359, 419, 425], "ζ = 1/3*": [127, 134, 142, 143, 148, 153, 165, 167, 168, 200, 206, 209, 211, 216, 220, 251, 259, 271, 288, 298, 304, 321, 326, 331, 346, 349, 397], "ζ = 1/2": [103, 113, 125, 129, 131, 137, 143, 162, 168, 188, 197, 210, 219, 229, 238, 246, 265, 270, 289, 303, 305, 309, 326, 332, 355, 358, 401]}, "(0, 0, ζ)": {"ζ = 0": [0, 0, 0, 5, 5, 20, 20, 33, 34, 170, 170, 177, 177, 246, 251, 251, 254, 287, 287, 291, 291, 313, 342, 342, 359, 419, 426], "ζ = 1/4*": [-8, -8, 10, 10, 10, 19, 19, 28, 38, 170, 170, 177, 177, 246, 251, 251, 254, 287, 287, 291, 291, 313, 342, 342, 359, 419, 426], "ζ = 1/2": [-9, -9, 13, 13, 17, 19, 19, 22, 39, 170, 170, 177, 177, 246, 251, 251, 254, 287, 287, 291, 291, 313, 342, 342, 359, 419, 426]}}, "density_of_states": {"bin_width_cm-1": 25, "percent_of_modes": [0, 2, 3, 5, 9, 10, 5, 7, 10, 8, 7, 6, 10, 9, 4, 1, 4, 0], "percent_imaginary": "<0.1"}, "mean_frequency_cm-1": null, "zero_point_energy_meV_per_atom": null, "vibrational_entropy_J_per_K_mol_atoms": null, "isochoric_heat_capacity_J_per_K_mol_atoms": null}, "structure": {"cell": {"a": 3.254, "c": 19.984}, "sites": [["W", "1a", 0, 0, 0], ["W", "1b", "1/3", "2/3", 0.32], ["Mo", "1a", 0, 0, 0.6505], ["Se", "1a", 0, 0, 0.2358], ["Se", "1a", 0, 0, 0.4042], ["Se", "1b", "1/3", "2/3", 0.5667], ["Se", "1b", "1/3", "2/3", 0.7344], ["S", "1b", "1/3", "2/3", 0.0768], ["S", "1b", "1/3", "2/3", 0.9232]], "relaxed_in": "r²SCAN+rVV10", "starting_structure": "a calculated one from the Alexandria database"}, "ground_state": {"method": "r²SCAN+rVV10", "program": "our DFT code", "energy_above_hull_meV_per_atom": 21, "magnetic_order": "none"}, "notes_on_the_results": {"notes": ["There are imaginary modes at 1 of the 4 wavevectors that were calculated. The lowest calculated mode is 9i cm⁻¹ at A. It has 41% of its kinetic energy on W, 35% on Se and 14% on Mo, and moves the atoms mostly perpendicular to c. So the crystal would probably distort at 0 K, unless zero-point motion prevents it. Heat can make such a structure stable, which harmonic phonons can't show.", "The sums over the modes don't count as values, since they need every mode to be real. With every imaginary mode taken as a real one of the same size, the sums over the zone give a mean frequency of 225 cm⁻¹, a zero-point energy of 41.8 meV per atom, and at 298 K an entropy of 27.2 and a heat capacity of 22.3 J/(K·mol of atoms).", "The remaining notes are on the crystal's structure and ground state.", "At its size, the gap in r²SCAN+rVV10 is typically 20 to 40% too narrow, by our tests, and can be under half the real one."]}, "run_times": {"this_property": ["Our DFT code, r²SCAN+rVV10 single point, 64 runs: from 31 s (9 atoms, 648 k-points) to 1.7 min (18 atoms, 324 k-points) on 16 vCPUs (AMD EPYC), summing to 62 min.", "Our DFT code, r²SCAN DFPT permittivity and Born charges with their ground state (9 atoms, 144 k-points, further k-points of its own for the field's response): 29 s on 16 vCPUs (AMD EPYC).", "phonopy, phonon spectrum and thermal properties from given force constants (9 atoms): 3 s on 4 vCPUs (AMD EPYC).", "phonopy, phonon density of states from given force constants (9 atoms): 2 s on 4 vCPUs (AMD EPYC).", "phonopy, phonon dispersion from given force constants (9 atoms): 1 s on 4 vCPUs (AMD EPYC).", "Together these used 17 vCPU-hours."]}}